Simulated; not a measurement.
{"formula": "MnRuSn4", "space_group": "I4/mcm", "property": "Mössbauer parameters", "of": {"nucleus": "99Ru"}, "method": {"name": "r²SCAN", "program": "dft", "known_error": "In our tests its isomer shifts missed 11 measured ones by 0.06 mm/s on average, of a range of 1.9."}, "notes": ["The parameters are for atoms at rest. Velocities are for the γ ray of 89.4 keV. The coupling is eQVzz, for the excited level's tabulated quadrupole moment Q of +231 mb (Stone, IAEA, INDC(NDS)-0833, 2021).", "The hyperfine field rests on the calculated magnetic order, leaves out its orbital and dipolar parts, which can be as large, and isn't given as a value. In our tests on two oxides, with parallel spins, it was 0.9 and 2.9 times the measured one.", "The isomer shift is against Ru metal, from the density at the nucleus by a straight line that is fitted to the measured shifts of 11 sites. Four of those are complex ions, which we calculated in salts of our own choice. We haven't compared this nucleus's calculated couplings with measured ones.", "Spin–orbit coupling is left out, which can move the gradients at and beside Sn. In our tests it moved some heavy elements' by next to nothing, and Bi's in Bi₂Se₃ by over half.", "The gradients are those of the magnetic state, whose order, uneven filling of the orbitals or slight distortion can give a site a gradient or an asymmetry that the structure's symmetry forbids.", "The remaining notes are on the crystal's structure and ground state.", "r²SCAN can give a metal moments that are too large, or that the real one lacks, and can choose the wrong order."], "values": {"sites": {"Ru": {"isomer_shift_mm_per_s": -0.58, "quadrupole_coupling_mm_per_s": -0.05, "Vzz_1e21_V_per_m2": -0.65, "asymmetry": 0, "Vzz_axis": "along c (towards a neighbouring Mn)", "contact_hyperfine_field_T": null}}}, "structure": {"cell": {"a": 6.666, "c": 11.219}, "sites": [["Mn", "4c", 0, 0, 0], ["Ru", "4a", 0, 0, 0.25], ["Sn", "16l", 0.1565, 0.6565, 0.1361]], "relaxed_in": "r²SCAN", "starting_structure": "a calculated one from the Alexandria database"}, "ground_state": {"method": "r²SCAN", "program": "dft", "energy_above_hull_meV_per_atom": 0, "magnetic_order": "antiferromagnetic"}, "notes_on_the_results": {"notes": ["At Ru the calculation gives a contact hyperfine field of zero.", "By Löwdin's projections, Ru's d orbitals hold 7.59 electrons, and dxy + dx²−y² − (dxz + dyz)/2 − dz² is −0.03, with z along the axis of Vzz. These counts move charge from anions to cations, so they compare only between sites with like neighbours, and to about 0.03 electron. A positive imbalance makes Vzz more positive, but uneven p orbitals, which aren't counted, often outweigh it."]}, "run_times": {"this_property": ["r²SCAN single point with electric field gradients, 2 runs (12 atoms, spin-polarised): 46 s (432 k-points) and 58 s (800 k-points) on 16 vCPUs (Intel Xeon).", "r²SCAN single point (12 atoms, 432 k-points, spin-polarised): 32 s on 16 vCPUs (Intel Xeon).", "Together these used 36 vCPU-minutes."]}}